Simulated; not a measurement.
{"film": "amorphous InGaZnO₄", "defect": "one H in an oxygen vacancy", "method": "Plane-wave PAW DFT in VASP 6.6.1, with the potentials In_d, Ga_d_GW, Zn, O and H, at 450 eV, in a periodic amorphous cell of about 72 metal atoms, made self-consistent at the one k-point (¼, ¼, ¼). Each run begins with a rough one in PBEsol, which in a charged cell gives a BRMIX warning, as it starts from neutral atoms. Every run is a single point at a structure that r²SCAN relaxed in our DFT code, in a cell that a learned potential had quenched. A defect's structure is a minimum from a search about one site. It needn't be the lowest there, nor its charge the stable one. The cell has one defect for about 100 O, and a uniform background cancels any charge. Its O are matched to the perfect film's by the least movement, which also names any vacant site, and a distance from the defect is from the nearest of that site and its H. r²SCAN and LAK are meta-GGAs, and HSE06 is a screened hybrid. A hyperfine coupling, as ESR or ENDOR sees it, is between the cell's one unpaired electron and a nucleus, with the atoms at rest, scalar relativity and no spin–orbit coupling. It has an isotropic (Fermi contact) part and a dipolar one, and its principal values include both. The core's polarisation is included for O, and left out for the metals. The nuclear g-factors are 5.586 for ¹H, −0.758 for ¹⁷O, 1.231 for ¹¹⁵In, 1.344 for ⁶⁹Ga and 0.350 for ⁶⁷Zn, from PySCF's table. An atom's spin is that within its own sphere, so the atoms' spins add up to less than one, and H's small sphere holds only about 37% of a neutral H atom's. The spread is the share of the atoms over which the spin lies, by the participation ratio of their spins' sizes. The pattern's standard deviation is that in field of all the ESR lines together, resolved splittings included, from the couplings of all the cell's In, Ga and H, taken as those isotopes, over all directions, at a g of 2 and in a much greater field. It isn't one line's width, and where one nucleus gives most of it, ESR may see separate lines. In, Ga and Zn count as bonded to O within 2.65, 2.35 and 2.5 Å, and to H within 2.45, 2.2 and 2.25, and H to O within 1.3.", "film's_making": "The film is modelled by 8 cubic, periodic and stoichiometric cells of 168 atoms, with no surface and no hydrogen of their own. A learned potential cooled each from a melt, at 10 K/ps from 1,900 to 700 K, at no pressure. r²SCAN relaxed the cells to zero pressure, though a cube keeps a shear stress of about 1 GPa, and aged them: it put a vacancy (neutral, and +2) or a proton at each O, or a hydride beside each metal atom, relaxed, undid that and relaxed again, and kept any form that was over 0.04 eV lower with no O–O or metal–metal bond. A wider search can still find lower ones. A sputtered or ALD film isn't made so, and its structure may differ.", "known_errors": "Such a form is almost never the stable one, and many sites have none. Of about 2,100, 99% lay over the mean of the two neighbouring charges in HSE06, and a neutral H atom by 1.7 to 3.2 eV. In eight small radicals in r²SCAN, each element's largest principal values were on average within 3% of those of PySCF with all electrons. In another, whose spin lies in a p orbital of O, r²SCAN's isotropic part there was 50% too large, and HSE06's 4%. At a Zn with spin in its d shell, the core's term that is left out can exceed the isotropic coupling. In six defects' cells in r²SCAN, four k-points moved the largest isotropic coupling by at most 3%, though in three the gap closed, so a larger cell, which wasn't tried, might not hold the electron so. LAK's and HSE06's values are at r²SCAN's structure, and would differ at their own. No second code has repeated a film.", "lab_check": "Against the largest principal values at ten nuclei, of interstitial Zn in ZnSe, H in CaF₂, muonium in MgO and the radicals ZnH, GaO and InO, HSE06's median miss was 5%, with eight within 30%, which passes our bars of 15% and three quarters. r²SCAN's was 5%, and LAK's 6%. But the only Ga and In among them, in GaO and InO, were 46 and 68% too small in HSE06, 30 and 44% in r²SCAN, and 10 and 12% in LAK. We found no measured coupling of a vacancy, or in a film.", "series": "Hyperfine couplings: single H atoms in oxygen vacancies in amorphous InGaZnO₄", "cell": {"name": "cell 5, site 96", "atoms_with_no_defect": "In24 Ga24 Zn24 O96", "side_Å": 12.84, "film's_density_g/cm³": 5.84}, "charge": "0", "hydrogen_is": "H on metal", "metals_about_the_vacant_site_in_the_perfect_film": "InGa2Zn", "atoms_within_4_Å_of_the_defect_or_described_below,_by_their_numbers_in_this_cell,_xyz_in_Å": "the vacant site: -0.09 0.55 -0.29; H 167: 0.00 0.00 0.00; Ga 27: -1.55 -0.21 0.39; O 144: 1.79 1.44 -0.75; Zn 51: 1.35 -0.22 -1.67; In 18: 1.33 1.29 1.30; Ga 43: -0.01 2.72 -1.20; O 103: -1.58 1.90 -1.58; O 164: -1.42 -0.95 2.05; O 104: -0.25 -0.98 -2.54; O 125: -2.38 1.35 0.99; O 157: 0.15 3.14 0.63; O 75: -2.52 -0.93 -1.05; O 111: 1.74 -0.52 2.27; Ga 45: -1.04 -2.55 -1.73; O 106: -1.03 -3.10 0.07; In 11: -2.11 0.40 -2.91; O 162: 0.11 1.68 2.95; O 128: 2.54 -1.64 -1.62; O 156: 0.96 3.01 -2.75; In 7: -1.56 2.95 2.08; In 17: -3.54 2.02 -0.59; In 14: -0.42 -2.55 2.81; O 133: 1.84 0.38 -3.75; Zn 65: -4.01 -1.03 -4.83; In 9: -1.93 -1.67 5.90; O 120: -4.19 0.88 -2.26; O 79: -0.85 1.07 -4.48", "about_this_form": ["A wider search in r²SCAN has since found a lower form at this site and charge.", "This form is a separate and much higher structure, and not the next lower charge's form with one electron fewer.", "In r²SCAN this form's highest filled level lies over the conduction edge or within 0.3 eV of it, so in a larger cell the band may take its electrons."], "electrons": "one more than O²⁻, OH⁻, H⁻ and H₂ need", "spin's_spread": {"r²SCAN": 0.061, "LAK": 0.054, "HSE06": 0.044}, "atom_with_the_most_spin_in_its_sphere": {"r²SCAN": "In 11", "LAK": "In 11", "HSE06": "In 11"}, "nuclei,_which_are_any_H_and_the_atoms_with_the_most_spin_or_contact_density": [{"nucleus": "¹H of atom 167", "neighbours_(and_how_many_O_each_metal_has)": "Ga at 1.61 Å (3 O), Zn at 2.16 Å (4 O), In at 2.26 Å (5 O); nearest O at 2.42 and 2.67 Å", "spin_in_s,_p_and_d": {"r²SCAN": "0.002 0.000 0.000", "LAK": "0.002 0.000 0.000", "HSE06": "0.001 0.000 0.000"}, "isotropic_coupling_MHz": {"r²SCAN": 7.8, "LAK": 6.2, "HSE06": 5.5}, "principal_values_MHz": {"r²SCAN": [7.1, 7.5, 8.8], "LAK": [5.5, 5.9, 7.3], "HSE06": [4.7, 5.2, 6.6]}}, {"nucleus": "¹¹⁵In of atom 11", "neighbours": "O at 2.08, 2.12, 2.23, 2.33 and 2.35 Å; nearest metal Ga at 2.83 Å", "from_the_defect_Å": 3.31, "in_the_perfect_film": "O at 2.10, 2.10, 2.12, 2.12 and 2.21 Å; nearest metal Zn at 3.06 Å", "moved_from_there_Å": 2.46, "spin_in_s,_p_and_d": {"r²SCAN": "0.103 0.051 0.007", "LAK": "0.111 0.059 0.005", "HSE06": "0.128 0.056 0.009"}, "isotropic_coupling_MHz": {"r²SCAN": 3241, "LAK": 3278, "HSE06": 3667}, "principal_values_MHz": {"r²SCAN": [3182, 3186, 3354], "LAK": [3212, 3214, 3408], "HSE06": [3599, 3602, 3798]}}, {"nucleus": "⁶⁷Zn of atom 65", "neighbours": "O at 1.94, 1.98, 2.14 and 2.19 Å; nearest metal Ga at 2.70 Å", "from_the_defect_Å": 6.2, "in_the_perfect_film": "O at 1.91, 1.95, 2.02 and 2.18 Å; nearest metal Ga at 2.64 Å", "moved_from_there_Å": 0.32, "spin_in_s,_p_and_d": {"r²SCAN": "0.031 0.028 0.010", "LAK": "0.032 0.031 0.011", "HSE06": "0.034 0.031 0.010"}, "isotropic_coupling_MHz": {"r²SCAN": 141, "LAK": 142, "HSE06": 149}, "principal_values_MHz": {"r²SCAN": [134, 137, 154], "LAK": [134, 136, 156], "HSE06": [141, 143, 162]}}, {"nucleus": "¹⁷O of atom 120", "neighbours_(and_how_many_O_each_metal_has)": "Zn at 2.05 Å (4 O), In at 2.08 Å (5 O), In at 2.12 Å (5 O), In at 2.23 Å (5 O)", "from_the_defect_Å": 4.55, "in_the_perfect_film": "Zn at 1.99 Å (4 O), In at 2.06 Å (5 O), In at 2.08 Å (5 O)", "moved_from_there_Å": 0.13, "spin_in_s,_p_and_d": {"r²SCAN": "0.010 0.049 0.000", "LAK": "0.010 0.053 0.000", "HSE06": "0.012 0.052 0.000"}, "isotropic_coupling_MHz": {"r²SCAN": -95, "LAK": -97, "HSE06": -108}, "principal_values_MHz": {"r²SCAN": [-85, -85, -114], "LAK": [-87, -88, -117], "HSE06": [-97, -97, -130]}}, {"nucleus": "¹⁷O of atom 79", "neighbours_(and_how_many_O_each_metal_has)": "Ga at 1.82 Å (4 O), Zn at 1.97 Å (4 O), In at 2.12 Å (5 O)", "from_the_defect_Å": 4.28, "in_the_perfect_film": "Ga at 1.82 Å (4 O), Zn at 2.04 Å (5 O), In at 2.10 Å (5 O)", "moved_from_there_Å": 0.27, "spin_in_s,_p_and_d": {"r²SCAN": "0.006 0.045 0.000", "LAK": "0.006 0.049 0.000", "HSE06": "0.007 0.048 0.000"}, "isotropic_coupling_MHz": {"r²SCAN": -57.7, "LAK": -58.9, "HSE06": -63.2}, "principal_values_MHz": {"r²SCAN": [-48.5, -48.8, -75.7], "LAK": [-49.6, -50.0, -77.1], "HSE06": [-53.1, -53.4, -83.0]}}, {"nucleus": "¹¹⁵In of atom 17", "neighbours": "O at 2.04, 2.07, 2.12, 2.14 and 2.20 Å; nearest metal Ga at 3.15 Å", "from_the_defect_Å": 3.76, "in_the_perfect_film": "O at 2.06, 2.08, 2.10, 2.10 and 2.20 Å; nearest metal Ga at 3.15 Å", "moved_from_there_Å": 0.18, "spin_in_s,_p_and_d": {"r²SCAN": "0.004 0.002 0.000", "LAK": "0.003 0.002 0.000", "HSE06": "0.004 0.002 0.000"}, "isotropic_coupling_MHz": {"r²SCAN": 120, "LAK": 99, "HSE06": 109}, "principal_values_MHz": {"r²SCAN": [117, 118, 125], "LAK": [96, 97, 104], "HSE06": [106, 107, 115]}}, {"nucleus": "¹¹⁵In of atom 9", "neighbours": "O at 2.07, 2.11, 2.19, 2.27, 2.28 and 2.33 Å; nearest metal Zn at 2.99 Å", "from_the_defect_Å": 6.43, "in_the_perfect_film": "O at 2.05, 2.10, 2.14, 2.29, 2.33 and 2.34 Å; nearest metal Zn at 2.95 Å", "moved_from_there_Å": 0.01, "spin_in_s,_p_and_d": {"r²SCAN": "0.003 0.000 0.000", "LAK": "0.002 0.000 0.000", "HSE06": "0.002 0.000 0.000"}, "isotropic_coupling_MHz": {"r²SCAN": 80.2, "LAK": 60.0, "HSE06": 61.9}, "principal_values_MHz": {"r²SCAN": [79.0, 79.3, 82.2], "LAK": [58.8, 59.1, 62.1], "HSE06": [60.7, 61.1, 63.9]}}], "ESR_pattern's_standard_deviation_mT": {"whole": {"r²SCAN": 333.4, "LAK": 336.9, "HSE06": 376.7}, "without_the_nucleus_that_adds_most": {"r²SCAN": 22.5, "LAK": 16.4, "HSE06": 16.4}}, "run_times": ["r²SCAN single point with spin, and hyperfine couplings, in VASP (168 atoms): 3,189 s on 16 vCPUs (AMD EPYC).", "LAK single point with spin, and hyperfine couplings, in VASP (168 atoms): 1,898 s on 16 vCPUs (Intel Xeon).", "HSE06 single point with spin, and hyperfine couplings, in VASP (168 atoms): 4,110 s on 32 vCPUs (Intel Xeon)."]}